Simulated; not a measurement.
{"series": "A surface atom desorbs with its end groups (the earlier steps: 3 × F₂ on one cation; what leaves with it: F₃)", "what_changes": "the surface and its site", "about": "These values are gathered from the members' own records, and the series may have further members that aren't given here. A pair of members is compared in the methods that have both. The methods disagree on it if two put it in opposite orders, each by more than any stated margin, and it's otherwise too close to tell if one is within that margin. Signs are counted likewise. A percentage is null where the mean size is within the margin. Agreement between methods doesn't show that they're right.", "quantities": [{"quantity": "the largest rise on the whole way from the reactants to the products, any desorption included, in eV", "methods_and_checks": ["Plane-wave PAW DFT on slabs in the DFT code, with no zero-point terms. A learned potential proposed the structures, r²SCAN+rVV10 converged them, and any other method is a single point on those. This sort of step hasn't been checked against measurements. Where 17 saddles from the same search were set against experiments, mostly for small molecules on silicon and metals, r²SCAN+rVV10's energy from the gas was off by 0.38 eV on average (70% of their mean size), and too low in 16. RPBE has no dispersion term, so can put a state that dispersion binds, as it does a large adsorbed molecule, far too high. The methods' agreement is therefore also counted without it."], "members": [{"member": "bare GaAs(110); Ga", "r²SCAN+rVV10": 1.58, "HSE06-D3(BJ)": 1.51, "rev-vdW-DF2": 1.22, "RPBE": 0.57, "ωB97M-V": 1.45}, {"member": "bare GaP(110); Ga", "r²SCAN+rVV10": 1.98, "HSE06-D3(BJ)": 1.91, "rev-vdW-DF2": 1.62, "RPBE": 0.91, "ωB97M-V": 1.86}, {"member": "bare GaSb(110); Ga", "note": "Its own record lists a doubt. ", "r²SCAN+rVV10": 1.96, "HSE06-D3(BJ)": 1.78, "rev-vdW-DF2": 1.62, "RPBE": 0.92}, {"member": "bare InAs(110); In", "note": "Its own record lists a doubt.", "r²SCAN+rVV10": 2.23, "HSE06-D3(BJ)": 2.09, "rev-vdW-DF2": 1.78, "RPBE": 0.89, "ωB97M-V": 2.12}, {"member": "bare InP(110); In", "note": "Its own record lists a doubt.", "r²SCAN+rVV10": 2.7, "HSE06-D3(BJ)": 2.6, "rev-vdW-DF2": 2.16, "RPBE": 1.15, "ωB97M-V": 2.49}], "agreement": {"margin": 0.03, "all methods but RPBE": {"on_each_member's_sign": {"agree": 5, "disagree": 0}, "on_each_pair's_order": {"agree": 9, "disagree": 0, "too_close_to_tell": 1}}, "all methods": {"on_each_member's_sign": {"agree": 5, "disagree": 0}, "on_each_pair's_order": {"agree": 7, "disagree": 0, "too_close_to_tell": 3}}, "HSE06-D3(BJ) against r²SCAN+rVV10": {"on_each_member's_sign": {"agree": 5, "disagree": 0}, "on_each_pair's_order": {"agree": 9, "disagree": 0, "too_close_to_tell": 1}, "mean_difference": -0.112, "mean_absolute_difference_as_percent_of_the_mean_size": 5.4, "mean_absolute_difference_in_changes_between_members_as_percent_of_their_mean_size": 11.6}, "rev-vdW-DF2 against r²SCAN+rVV10": {"on_each_member's_sign": {"agree": 5, "disagree": 0}, "on_each_pair's_order": {"agree": 9, "disagree": 0, "too_close_to_tell": 1}, "mean_difference": -0.41, "mean_absolute_difference_as_percent_of_the_mean_size": 19.6, "mean_absolute_difference_in_changes_between_members_as_percent_of_their_mean_size": 19.5}, "ωB97M-V against r²SCAN+rVV10": {"on_each_member's_sign": {"agree": 4, "disagree": 0}, "on_each_pair's_order": {"agree": 6, "disagree": 0}, "mean_difference": -0.142, "mean_absolute_difference_as_percent_of_the_mean_size": 6.7, "mean_absolute_difference_in_changes_between_members_as_percent_of_their_mean_size": 8.6}, "RPBE against r²SCAN+rVV10": {"on_each_member's_sign": {"agree": 5, "disagree": 0}, "on_each_pair's_order": {"agree": 7, "disagree": 0, "too_close_to_tell": 3}, "mean_difference": -1.2, "mean_absolute_difference_as_percent_of_the_mean_size": 57.5, "mean_absolute_difference_in_changes_between_members_as_percent_of_their_mean_size": 55.0}}}, {"quantity": "the reaction energy, in eV", "methods_and_checks": ["Plane-wave PAW DFT on slabs in the DFT code, with no zero-point terms. A learned potential proposed the structures, r²SCAN+rVV10 converged them, and any other method is a single point on those. This sort of step hasn't been checked against measurements. Where 17 saddles from the same search were set against experiments, mostly for small molecules on silicon and metals, r²SCAN+rVV10's energy from the gas was off by 0.38 eV on average (70% of their mean size), and too low in 16. RPBE has no dispersion term, so can put a state that dispersion binds, as it does a large adsorbed molecule, far too high. The methods' agreement is therefore also counted without it."], "members": [{"member": "bare GaAs(110); Ga", "r²SCAN+rVV10": 1.58, "HSE06-D3(BJ)": 1.51, "rev-vdW-DF2": 1.22, "RPBE": 0.57, "ωB97M-V": 1.45}, {"member": "bare GaP(110); Ga", "r²SCAN+rVV10": 1.95, "HSE06-D3(BJ)": 1.86, "rev-vdW-DF2": 1.56, "RPBE": 0.83, "ωB97M-V": 1.81}, {"member": "bare GaSb(110); Ga", "note": "Its own record lists a doubt. This value counts from a form of the surface 0.33 eV below the prepared one in r²SCAN+rVV10. ", "r²SCAN+rVV10": 2.07, "HSE06-D3(BJ)": 1.96, "rev-vdW-DF2": 1.74, "RPBE": 1.09}, {"member": "bare InAs(110); In", "note": "Its own record lists a doubt.", "r²SCAN+rVV10": 2.22, "HSE06-D3(BJ)": 2.09, "rev-vdW-DF2": 1.77, "RPBE": 0.88, "ωB97M-V": 2.12}, {"member": "bare InP(110); In", "note": "Its own record lists a doubt.", "r²SCAN+rVV10": 2.7, "HSE06-D3(BJ)": 2.6, "rev-vdW-DF2": 2.15, "RPBE": 1.1, "ωB97M-V": 2.49}], "agreement": {"margin": 0.03, "all methods but RPBE": {"on_each_member's_sign": {"agree": 5, "disagree": 0}, "on_each_pair's_order": {"agree": 9, "disagree": 0, "too_close_to_tell": 1}}, "all methods": {"on_each_member's_sign": {"agree": 5, "disagree": 0}, "on_each_pair's_order": {"agree": 8, "disagree": 1, "too_close_to_tell": 1}}, "HSE06-D3(BJ) against r²SCAN+rVV10": {"on_each_member's_sign": {"agree": 5, "disagree": 0}, "on_each_pair's_order": {"agree": 10, "disagree": 0}, "mean_difference": -0.1, "mean_absolute_difference_as_percent_of_the_mean_size": 4.8, "mean_absolute_difference_in_changes_between_members_as_percent_of_their_mean_size": 5.6}, "rev-vdW-DF2 against r²SCAN+rVV10": {"on_each_member's_sign": {"agree": 5, "disagree": 0}, "on_each_pair's_order": {"agree": 9, "disagree": 0, "too_close_to_tell": 1}, "mean_difference": -0.416, "mean_absolute_difference_as_percent_of_the_mean_size": 19.8, "mean_absolute_difference_in_changes_between_members_as_percent_of_their_mean_size": 21.1}, "ωB97M-V against r²SCAN+rVV10": {"on_each_member's_sign": {"agree": 4, "disagree": 0}, "on_each_pair's_order": {"agree": 6, "disagree": 0}, "mean_difference": -0.145, "mean_absolute_difference_as_percent_of_the_mean_size": 6.9, "mean_absolute_difference_in_changes_between_members_as_percent_of_their_mean_size": 9.4}, "RPBE against r²SCAN+rVV10": {"on_each_member's_sign": {"agree": 5, "disagree": 0}, "on_each_pair's_order": {"agree": 8, "disagree": 1, "too_close_to_tell": 1}, "mean_difference": -1.21, "mean_absolute_difference_as_percent_of_the_mean_size": 57.5, "mean_absolute_difference_in_changes_between_members_as_percent_of_their_mean_size": 62.5}}}]}